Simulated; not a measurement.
{"material": "Ag(111) on Si₂N₂O(010) (sinoite structure)", "family": "metal films on covalent crystals", "design": {"metal": "Ag(111)", "substrate": "Si2N2O(010)"}, "interface": "Ag(111) on Si₂N₂O(010) (sinoite structure)", "metal_structure": "fcc", "model": "A clean film on a clean face, at 0 K. It is strained to a common cell with at least six of its atoms to a layer, and never to a smaller one or a multiple of that, even where the two lattices match, so it usually meets the face at many different sites. The work of adhesion is the work to part them, or twice the metal's surface energy if that is less. The contact angle follows from it by the Young–Dupré equation.", "method": "r²SCAN+rVV10 with PAW at 450 eV, in the DFT code. The learned potential PET-MAD searched for the face's reconstruction and the film's placing, and DFT relaxed the lowest that it found, with the ceramic's lower half held and the film's outer layers rigid. There is no dipole correction. Each material's crystal and surface energy, and an insulator's band edges, were calculated once beforehand, and aren't among this design's timed runs.", "check_against_measurements": {"summary": "This method failed its check. The work of adhesion was compared with published wetting, mostly read at second hand. Nearly all is of liquid drops, whose works were divided by 0.78, the median ratio of the liquids' measured tensions to the calculated surface energies. On 27 pairs, changes were 0.65 J/m² off, where 0.45 was allowed and predicting none gives 0.61, and the values were 0.7 J/m² too high on average, perhaps because the measured faces were oxidised. Changes of metal on one crystal were 0.44 off, against 0.70, and changes of crystal 0.92, against 0.36. The angle was not scored, and the height and the barrier are unchecked. Only six of the listed crystals were compared, and no film of Sb, Bi or a compound.", "properties": {}}, "work_of_adhesion_J_per_m2": 1.24, "work_to_part_J_per_m2": 1.24, "work_to_part_before_sides_relax_J_per_m2": 2.12, "work_to_part_by_PET_MAD_J_per_m2": 0.83, "given_back_as_sides_relax_J_per_m2": {"film": 0.08, "ceramic": 0.81}, "contact_angle_degrees": 90, "metal_surface_energy_J_per_m2": 1.24, "ceramic_surface_energy_mean_of_both_faces_J_per_m2": 2.42, "first_layer_above_highest_ceramic_atom_angstrom": 1.92, "first_layer_to_nearest_ceramic_atom": {"Ag–N": {"least_angstrom": 2.29, "mean_angstrom": 2.68, "film_atoms": 6, "film_atoms_near_the_least": 4, "near_means_within_angstrom": 0.35}, "Ag–Si": {"least_angstrom": 2.67, "mean_angstrom": 2.87, "film_atoms": 6, "film_atoms_near_the_least": 5, "near_means_within_angstrom": 0.35}, "Ag–O": {"least_angstrom": 2.98, "mean_angstrom": 3.28, "film_atoms": 6, "film_atoms_near_the_least": 4, "near_means_within_angstrom": 0.35}}, "in_the_top_angstrom_of_a_cell_of_the_bare_face": "2 N, 2 O and 2 Si", "area_angstrom2": 43.0, "film_principal_strains": [0.0256, -0.0293], "angle_as_laid_between_film_shortest_in_plane_bond_and_face_shortest_repeat_degrees": 31.4, "k_mesh": [5, 3, 1], "electron_barrier_with_HSE06_edges_eV": 4.29, "ceramic_HSE06_gap_on_its_mesh_eV": 6.68, "barrier_range_over_the_middle_atoms_eV": 0.25, "barrier_definition": "The bulk's HSE06 conduction edge, lined up on the electrostatic potential at the slab's middle atoms, less the slab's r²SCAN+rVV10 Fermi level. The range is the span of those atoms' line-ups. That span is between single sites of a thin, relaxed slab, and isn't the mean's error. In 173 test designs the innermost atoms alone moved the mean by at most about 0.25 eV.", "bulk_HSE06_and_r2SCAN_edges_seconds_on_16_CPUs": 11, "crystals": ["Si₂N₂O is indexed in Cmc21, with a = 8.867 Å, b = 5.481 Å, c = 4.845 Å, as DFT relaxed it. It started from the Crystallography Open Database's entry 2000185, which PET-MAD relaxed first."], "structure_relaxed_by_PET_MAD": {"cell_angstrom": [[0.0, 4.845, 0.0], [-8.867, 0.0, 0.0], [0.0, 0.0, 27.019]], "elements": ["N", "N", "Si", "Si", "O", "O", "Si", "Si", "N", "N", "N", "N", "Si", "Si", "O", "O", "Si", "Si", "N", "N", "N", "N", "Si", "Si", "O", "O", "Si", "Si", "N", "N", "Ag", "Ag", "Ag", "Ag", "Ag", "Ag", "Ag", "Ag", "Ag", "Ag", "Ag", "Ag", "Ag", "Ag", "Ag", "Ag", "Ag", "Ag", "Ag", "Ag", "Ag", "Ag", "Ag", "Ag"], "positions_angstrom": [[-6.323, 4.122, 5.5], [-2.544, 4.122, 5.5], [-5.902, 2.63, 5.893], [-2.966, 2.63, 5.892], [-4.434, 2.021, 5.568], [-0.0, 4.723, 6.425], [-7.265, 4.827, 6.689], [-1.602, 4.827, 6.689], [-6.849, 1.662, 6.904], [-2.018, 1.662, 6.904], [-1.917, 4.1, 8.267], [-6.95, 4.1, 8.267], [-1.562, 2.424, 8.415], [-7.304, 2.424, 8.415], [0.0, 2.158, 8.77], [-4.434, 4.583, 9.133], [-2.866, -0.004, 9.495], [-6.0, -0.003, 9.495], [-2.518, 1.675, 9.636], [-6.349, 1.675, 9.635], [-6.34, 4.091, 11.022], [-2.528, 4.089, 11.022], [-6.015, 2.406, 11.178], [-2.856, 2.404, 11.179], [-4.436, 2.176, 11.516], [-0.002, 4.577, 11.762], [-7.324, 0.052, 12.18], [-1.546, 0.048, 12.186], [-6.951, 1.678, 12.391], [-1.926, 1.673, 12.394], [-2.968, 5.469, 14.42], [-1.496, 3.096, 14.186], [-5.928, 5.467, 14.42], [-4.447, 3.07, 14.416], [-8.88, 5.424, 14.623], [-7.399, 3.095, 14.185], [-2.955, 2.345, 16.752], [-1.523, 4.754, 16.833], [-5.936, 2.344, 16.752], [-4.445, 4.779, 16.752], [-8.879, 2.376, 16.735], [-7.368, 4.754, 16.833], [-2.967, 4.026, 19.166], [-1.489, 1.604, 19.166], [-5.923, 4.026, 19.166], [-4.445, 1.604, 19.166], [-8.878, 4.026, 19.166], [-7.4, 1.604, 19.166], [-2.967, 5.641, 21.519], [-1.489, 3.219, 21.519], [-5.922, 5.641, 21.519], [-4.445, 3.219, 21.519], [-8.878, 5.641, 21.519], [-7.4, 3.219, 21.519]]}, "structure_relaxed_by_DFT": {"cell_angstrom": [[0.0, 4.845, 0.0], [-8.867, 0.0, 0.0], [0.0, 0.0, 27.019]], "elements": ["N", "N", "Si", "Si", "O", "O", "Si", "Si", "N", "N", "N", "N", "Si", "Si", "O", "O", "Si", "Si", "N", "N", "N", "N", "Si", "Si", "O", "O", "Si", "Si", "N", "N", "Ag", "Ag", "Ag", "Ag", "Ag", "Ag", "Ag", "Ag", "Ag", "Ag", "Ag", "Ag", "Ag", "Ag", "Ag", "Ag", "Ag", "Ag", "Ag", "Ag", "Ag", "Ag", "Ag", "Ag"], "positions_angstrom": [[-6.323, 4.122, 5.5], [-2.544, 4.122, 5.5], [-5.902, 2.63, 5.893], [-2.966, 2.63, 5.892], [-4.434, 2.021, 5.568], [-0.0, 4.723, 6.425], [-7.265, 4.827, 6.689], [-1.602, 4.827, 6.689], [-6.849, 1.662, 6.904], [-2.018, 1.662, 6.904], [-1.917, 4.1, 8.267], [-6.95, 4.1, 8.267], [-1.562, 2.424, 8.415], [-7.304, 2.424, 8.415], [0.0, 2.158, 8.77], [-4.433, 4.578, 9.12], [-2.869, -0.004, 9.492], [-5.997, -0.003, 9.491], [-2.519, 1.676, 9.636], [-6.347, 1.676, 9.636], [-6.331, 4.095, 11.021], [-2.534, 4.094, 11.021], [-6.007, 2.414, 11.173], [-2.859, 2.413, 11.174], [-4.433, 2.177, 11.527], [0.0, 4.651, 11.644], [-7.335, 0.053, 12.175], [-1.532, 0.052, 12.177], [-6.918, 1.675, 12.405], [-1.95, 1.674, 12.406], [-2.997, 5.455, 14.379], [-1.48, 3.093, 14.147], [-5.885, 5.454, 14.383], [-4.441, 3.038, 14.385], [-8.875, 5.44, 14.543], [-7.399, 3.093, 14.146], [-2.952, 2.321, 16.693], [-1.51, 4.729, 16.738], [-5.935, 2.322, 16.694], [-4.443, 4.759, 16.701], [-8.877, 2.351, 16.674], [-7.377, 4.729, 16.74], [-2.967, 4.029, 19.064], [-1.489, 1.607, 19.064], [-5.923, 4.029, 19.064], [-4.445, 1.607, 19.064], [-8.878, 4.029, 19.064], [-7.4, 1.607, 19.064], [-2.967, 5.644, 21.417], [-1.489, 3.222, 21.417], [-5.922, 5.644, 21.417], [-4.445, 3.222, 21.417], [-8.878, 5.644, 21.417], [-7.4, 3.222, 21.417]]}, "run_times": ["search of a film's placings with PET-MAD (54 atoms): 43 s on 16 vCPUs (AMD EPYC).", "r²SCAN+rVV10 relaxation of a slab, 5 runs (24 to 54 atoms): 26 to 112 s each on 16 vCPUs (AMD EPYC).", "r²SCAN+rVV10 levels of a slab (54 atoms): 35 s on 16 vCPUs (AMD EPYC)."]}